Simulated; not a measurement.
{"formula": "BaCuTaS4", "space_group": "P2_1/m", "property": "surface energy and band edges", "of": {"face": "(1 1 1)", "termination": "S, with Cu (out of CuS) at 0.23 Å, S at 1.87 Å, BaTa at 2.01 Å, S at 2.19 Å, S (out of CuS) at 2.44 Å and S at 3.48 Å beneath it as cut"}, "method": {"name": "r²SCAN+rVV10 on a slab", "program": "dft"}, "notes": ["The cut isn't flat, but goes round some atoms.", "The cut breaks 12.2 Ba–S (3.34 to 3.62 Å) and 4.1 Cu–S (2.32 Å) bonds per nm², besides 2.0 Cu–Ta (2.74 Å) contacts, for the two new faces together.", "The slab is bare and stoichiometric. A learned potential (PET-OMat) chose its cut and starting positions, from which r²SCAN+rVV10 relaxed it, with its middle held.", "The values leave out spin–orbit coupling.", "The remaining notes are on the crystal's structure and ground state.", "r²SCAN+rVV10 puts Cu's and Ag's filled d levels too high, so such a compound's gap is typically 0.6 to 1.1 eV too narrow, and can close."], "caution": "Some of these results are doubtful; see the notes after them.", "structure": {"cell": {"a": 5.49, "b": 7.136, "c": 9.16, "beta": 107.48}, "sites": [["Ba", "2e", 0.1905, 0.25, 0.355], ["Cu", "2e", 0.6507, 0.25, 0.7896], ["Ta", "2e", 0.1531, 0.25, 0.7921], ["S", "2e", 0.0059, 0.25, 0.9964], ["S", "2e", 0.7979, 0.25, 0.5767], ["S", "4f", 0.3885, 0.5074, 0.7795]], "relaxed_in": "r²SCAN+rVV10", "starting_structure": "a calculated one from the Alexandria database", "slab": {"atoms": 70, "thickness_A": 17.4, "surface_cell": {"a": 9.0, "b": 11.61, "gamma": 110.0}}}, "values": {"surface_energy_J_per_m2": null, "ionisation_energy_eV": null, "electron_affinity_eV": null}, "ground_state": {"method": "r²SCAN+rVV10", "program": "dft", "energy_above_hull_meV_per_atom": 68, "magnetic_order": "none"}, "notes_on_the_results": {"notes": ["More than 3.5 Å below the face, neighbouring atoms move 1.0 Å against each other as the slab relaxes, so it may no longer be a piece of this crystal. So its figures are unreliable, and none is given as a value."], "on_the_method": {"known_error": "None applies, since it gives no value."}}, "run_times": {"this_property": ["The learned potential PET-OMat, first guess at the structure, which DFT may not use (14 atoms): 6 s on 4 vCPUs (AMD EPYC).", "The learned potential PET-OMat, screening and relaxations of candidate slabs, 4 runs (at most 128 atoms): from 85 s (1 face) to 6.3 min (16 faces) on 16 vCPUs (AMD EPYC), summing to 14 min.", "r²SCAN+rVV10 relaxation in a fixed cell, 10 runs (cell with vacuum): from 41 s (70 atoms, 4 k-points, 8 steps) to 2.7 min (84 atoms, 3 k-points, 11 steps) on 16 vCPUs, summing to 13 min.", "r²SCAN+rVV10 single point, 12 runs (cell with vacuum): from 22 s (42 atoms, 6 k-points) to 87 s (70 atoms, 6 k-points) on 16 vCPUs (Intel Xeon), summing to 9.8 min.", "r²SCAN+rVV10 single point, 3 runs (14 atoms): from 23 s (54 k-points) to 26 s (42 k-points) on 4 vCPUs (Intel Xeon), summing to 75 s.", "r²SCAN+rVV10 single point with band energies, 5 runs (6 k-points, bands at 14 k-points, cell with vacuum): from 1.8 min (70 atoms) to 3.4 min (84 atoms) on 16 vCPUs (Intel Xeon), summing to 13 min.", "r²SCAN+rVV10 single point with band energies, 2 runs (14 atoms, bands at 1 k-point): 17 s (24 k-points) and 25 s (54 k-points) on 4 vCPUs (Intel Xeon).", "HSE06 single point with band energies (14 atoms, 54 k-points, bands at 5 k-points): 36 s on 16 vCPUs (Intel Xeon).", "HSE06 single point, 2 runs (42 atoms, 4 k-points, cell with vacuum): 2.3 min each on 16 vCPUs (Intel Xeon).", "Together these used 15 vCPU-hours.", "These runs were for 5 cuts of its faces together."]}}